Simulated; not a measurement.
{"material": "amorphous As₁₃Se₈₇", "family": "infrared chalcogenide glasses", "design": {"base": "Se", "second": "As", "second_percent": 13, "third": null, "third_percent": 0, "fourth": null, "fourth_percent": 0}, "nominal_atomic_percent": {"As": 13.0, "Se": 87.0}, "method": "One cell of this glass, which learned potentials quenched from the melt and DFT then relaxed. One cell's values scatter about the glass's. The melts were cooled under a load, which was chosen to bring six trial glasses near their measured densities. So fast a quench leaves more disorder than a real glass has, and the composition may really crystallise or unmix. VASP then calculated the cells in r²SCAN+rVV10 at one k-point, without spin. A learned potential proposes how the ions follow a strain or a field, and directions in which it slides are pinned. That can leave one cell's modulus a fifth too high. The moduli are Voigt's averages, an upper bound. Neighbours are counted within 0.4 Å of the sum of their covalent radii but not across four-membered rings, and their means are over the atoms. The mean bond length averages each kind of bond's median. The formation energy is from the elements' crystals and molecules, with no correction. The electrons' responses are plain r²SCAN's. The spectrum is of independent electrons on a finer mesh, with the empty bands raised by HSE06's shift. Tauc's line is fitted where α is 100,000 to 400,000 per cm. The index is at 1550 nm, from that spectrum alone. The index leaves out the defects' absorption, below the Tauc gap or under 0.25 eV in r²SCAN. A nearly gapless cell's index can be a fifth from the others'.", "check_against_measurements": {"summary": "Against measurements on chalcogenide films and glasses, this method's mean error, and its root-mean-square error in a change, were: density 3% low and 4% (32 cases, and 1 with no value); Young's modulus 14% low and 20% (32 cases); index 7% high and 11% (18 cases); dielectric constant κ 4% high and 24% (8 cases, and 2 with no value); Tauc gap 22% low and 29% (27 cases). Over amorphous materials of all sorts, they were 1% high and 2% for 50 bond lengths, and 1% high and 13% for 53 coordination numbers. Between like materials the Tauc gap did no better than predicting no change. There were too few cases to judge dielectric constant κ. No formation energy or thermal conductivity was compared.", "properties": {"density": {"bar": "met", "least_change_taken_as_resolved": "10%"}, "Young's modulus": {"bar": "missed, with an error in a change of 20%, against a bar of 13% and 44% for predicting no change", "least_change_taken_as_resolved": "22%"}, "refractive index": {"bar": "missed, with an error in a change of 11%, against a bar of 3.5% and 22% for predicting no change", "least_change_taken_as_resolved": "13%"}, "mean bond length": {"bar": "missed, with an error in a change of 2.7% among films, against a bar of 2% and 22% for predicting no change", "least_change_taken_as_resolved": "4%"}, "mean coordination number": {"bar": "missed, with an error in a change of 13% (15% among films), against a bar of 10% and 69% for predicting no change", "least_change_taken_as_resolved": "17%"}}, "failed": {"Tauc gap, between like materials": "an error in a change of 29%, against a bar of 9% and 24% for predicting no change"}}, "atoms_in_the_cell": {"As": 14, "Se": 90}, "density_g_per_cm3": 4.291, "youngs_modulus_gpa": 13.372, "mean_coordination": 2.135, "mean_bond_length_angstrom": 2.384, "formation_energy_ev_per_atom": 0.048, "static_dielectric_constant": 8.715, "refractive_index": 2.715, "tauc_gap_ev": 1.355, "bulk_modulus_gpa": 11.435, "shear_modulus_gpa": 5.123, "electronic_dielectric_constant": 7.202, "hse06_gap_between_levels_at_gamma_ev": 1.801, "failures": [], "structure_from_the_learned_potential": {"cubic_cell_side_angstrom": 14.662, "positions_angstrom": {"As": [[0.859, 7.448, 10.905], [4.946, 9.509, 2.413], [3.686, 7.474, 8.592], [7.822, 4.344, 12.042], [13.345, 7.49, 13.477], [4.082, 4.121, 3.771], [10.476, 8.795, 14.026], [6.49, 13.194, 3.877], [8.727, 9.601, 2.054], [2.396, 9.616, 6.266], [9.882, 12.71, 2.809], [10.505, 1.302, 7.904], [4.218, 0.968, 4.074], [3.178, 11.549, 0.1]], "Se": [[0.929, 8.582, 1.759], [0.06, 2.116, 6.203], [1.602, 3.889, 5.954], [8.133, 0.674, 8.055], [3.455, 13.443, 13.286], [8.603, 4.085, 14.29], [5.669, 7.166, 0.025], [13.743, 3.154, 1.851], [4.984, 10.0, 12.322], [7.707, 2.11, 6.175], [6.35, 8.267, 3.905], [13.555, 5.944, 5.725], [10.154, 10.847, 0.556], [10.847, 8.134, 8.395], [3.146, 6.717, 10.813], [0.463, 6.015, 12.813], [5.157, 3.42, 7.253], [10.797, 11.276, 4.526], [12.824, 13.41, 7.149], [0.073, 7.159, 7.353], [8.338, 12.592, 6.781], [0.568, 11.206, 6.314], [11.234, 5.825, 11.424], [1.454, 14.521, 1.237], [11.86, 7.413, 4.99], [8.709, 10.675, 5.416], [9.829, 3.236, 6.661], [12.369, 2.961, 3.758], [5.824, 13.59, 13.131], [6.268, 11.827, 9.717], [5.905, 8.346, 9.083], [9.765, 9.615, 11.784], [3.106, 0.609, 8.764], [10.562, 4.515, 9.58], [6.377, 4.666, 8.785], [9.431, 4.986, 3.116], [10.001, 7.136, 6.322], [0.049, 12.373, 11.747], [7.481, 4.674, 4.339], [12.657, 1.142, 11.024], [8.492, 11.74, 8.98], [2.733, 3.313, 1.939], [3.976, 3.966, 0.05], [0.894, 12.318, 0.499], [14.413, 5.383, 1.778], [12.529, 6.442, 0.803], [8.591, 14.398, 3.92], [8.73, 7.698, 0.55], [2.847, 4.099, 7.905], [13.221, 3.02, 7.774], [2.803, 13.0, 9.242], [9.017, 6.464, 11.903], [6.2, 13.902, 10.861], [10.273, 2.822, 2.735], [11.776, 11.846, 8.522], [13.426, 2.788, 12.588], [14.613, 11.372, 4.045], [7.076, 6.736, 7.839], [8.615, 0.558, 13.564], [6.037, 4.38, 2.41], [14.356, 5.953, 9.408], [14.153, 1.41, 9.322], [5.57, 14.549, 5.757], [13.416, 10.461, 11.701], [14.008, 9.205, 3.381], [3.791, 1.656, 10.785], [7.547, 2.122, 0.339], [3.493, 6.256, 14.463], [5.236, 14.477, 2.223], [10.905, 1.04, 13.878], [2.204, 3.21, 11.421], [6.716, 10.814, 1.398], [14.533, 9.398, 14.467], [0.687, 0.217, 3.399], [3.089, 6.359, 3.753], [3.867, 11.251, 3.779], [4.368, 10.961, 6.046], [12.496, 9.589, 7.801], [0.495, 12.662, 9.407], [4.676, 7.215, 5.216], [11.899, 13.994, 2.482], [2.425, 14.243, 4.858], [2.795, 9.698, 13.205], [11.181, 11.426, 11.996], [0.901, 2.119, 13.126], [11.3, 0.061, 5.988], [9.454, 2.921, 10.904], [11.973, 13.844, 0.141], [6.006, 7.87, 12.489], [2.456, 9.546, 8.689]]}}, "structure_relaxed_by_dft": {"cubic_cell_side_angstrom": 14.668, "positions_angstrom": {"As": [[0.541, 7.565, 10.802], [5.074, 9.69, 2.459], [3.419, 7.498, 8.564], [7.939, 4.25, 11.984], [13.189, 7.67, 13.573], [4.339, 4.292, 3.812], [10.17, 8.523, 13.937], [6.537, 13.187, 4.025], [8.73, 9.596, 2.135], [2.133, 9.75, 6.174], [10.047, 12.483, 2.955], [10.668, 1.409, 7.734], [4.279, 1.033, 4.385], [3.317, 11.624, 0.197]], "Se": [[0.806, 8.747, 1.794], [0.392, 2.722, 5.909], [1.964, 4.429, 6.263], [8.3, 0.828, 7.915], [3.645, 13.595, 13.511], [8.752, 4.029, 14.223], [5.447, 6.743, 0.114], [13.891, 3.16, 1.599], [5.163, 9.844, 12.646], [7.889, 2.172, 5.974], [6.343, 8.494, 4.109], [13.314, 5.904, 5.638], [10.349, 10.537, 0.603], [10.541, 7.947, 8.188], [2.881, 6.986, 10.848], [0.274, 6.207, 12.798], [5.33, 3.359, 7.417], [10.917, 11.154, 4.815], [12.506, 13.322, 7.829], [14.49, 7.156, 7.271], [8.31, 12.539, 6.82], [0.325, 11.354, 6.343], [11.194, 6.041, 11.218], [1.481, 14.605, 1.497], [11.711, 7.44, 4.834], [8.743, 10.609, 5.487], [10.005, 3.295, 6.403], [12.606, 2.832, 3.56], [5.993, 13.51, 13.158], [5.975, 11.958, 9.664], [5.678, 8.285, 9.061], [9.546, 9.763, 11.825], [3.192, 0.479, 8.989], [10.562, 4.62, 9.442], [6.72, 4.717, 8.701], [9.686, 4.741, 2.709], [9.739, 7.16, 6.008], [14.562, 12.332, 11.887], [7.819, 4.69, 4.099], [12.869, 1.192, 10.638], [8.185, 11.542, 8.989], [2.808, 3.142, 2.308], [3.762, 3.495, 0.191], [1.04, 12.484, 0.543], [14.487, 5.414, 1.693], [12.549, 6.534, 0.914], [8.746, 14.23, 3.956], [8.385, 7.714, 0.653], [3.107, 3.839, 8.225], [13.373, 3.22, 7.482], [2.788, 12.908, 9.442], [8.934, 6.473, 11.773], [6.257, 13.962, 10.889], [10.485, 2.528, 2.615], [11.25, 11.507, 8.56], [13.454, 3.01, 12.048], [14.394, 11.511, 4.063], [6.861, 6.824, 7.661], [9.006, 0.454, 13.42], [6.231, 4.18, 2.342], [14.264, 5.893, 9.31], [14.333, 1.475, 8.874], [5.715, 14.538, 5.943], [13.197, 10.479, 11.641], [13.814, 9.338, 3.357], [3.851, 1.561, 11.023], [7.875, 1.957, 0.215], [3.295, 5.753, 14.422], [5.315, 14.648, 2.483], [11.29, 0.827, 13.826], [2.355, 3.262, 11.544], [6.865, 11.056, 1.526], [14.445, 9.564, 14.505], [0.704, 0.095, 3.698], [3.293, 6.419, 3.266], [3.814, 11.362, 3.774], [4.177, 11.009, 6.056], [12.253, 9.417, 7.801], [0.434, 12.882, 9.625], [4.375, 7.517, 5.007], [11.985, 13.896, 2.561], [2.512, 14.209, 5.117], [2.853, 9.859, 13.228], [11.019, 11.479, 12.196], [0.77, 2.397, 13.093], [11.63, 14.605, 6.051], [9.715, 2.968, 10.886], [12.182, 13.62, 0.237], [5.767, 7.562, 12.62], [2.143, 9.553, 8.585]]}}, "run_times": ["melt and quench on a learned NEP in LAMMPS, and an anneal on PET-MAD-S 1.6, 6 runs (97 to 104 atoms): 634 to 1,070 s each on 4 vCPUs (AMD EPYC, Intel Xeon).", "r²SCAN+rVV10 relaxation in VASP, 6 runs (97 to 104 atoms): 883 to 2,355 s each on 16 vCPUs (AMD EPYC, Intel Xeon).", "r²SCAN response to a field in VASP, 4 runs (97 to 104 atoms): 2,349 to 4,725 s each on 16 vCPUs (AMD EPYC, Intel Xeon).", "r²SCAN+rVV10 force constants in VASP, 4 runs (97 to 104 atoms): 482 to 863 s each on 16 vCPUs (AMD EPYC, Intel Xeon).", "r²SCAN+rVV10 elastic constants in VASP, 6 runs (97 to 104 atoms): 989 to 1,861 s each on 16 vCPUs (AMD EPYC, Intel Xeon).", "HSE06 levels in VASP, 4 runs (97 to 104 atoms): 158 to 245 s each on 16 vCPUs (AMD EPYC).", "r²SCAN optical spectrum in VASP, 4 runs (97 to 104 atoms): 459 to 831 s each on 16 vCPUs (AMD EPYC, Intel Xeon)."]}